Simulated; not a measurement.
{"formula": "C32H20N4", "space_group": "P-1", "property": "band gap under pressure", "method": {"name": "r²SCAN+rVV10, from cells of slightly less and more volume with the shape and atoms relaxed, at 0 K", "program": "dft", "known_error": "In our tests of r²SCAN on nine mostly stiff crystals without moments, the gap's dE/d ln V was on average 1.0 eV from the measured one and its dE/dP 7 meV per GPa, though a soft crystal's error per GPa can be many times that."}, "notes": ["Its molecules, chains or layers are only weakly bound to one another, so the modulus, and any slope per GPa, is rough."], "caution": "The crystal's structure or ground state is in some doubt; see the notes after the results.", "structure": {"cell": {"a": 5.939, "b": 9.423, "c": 10.474, "alpha": 96.14, "beta": 99.18, "gamma": 101.2}, "sites": [["C", "2i", 0.0259, 0.3039, 0.1325], ["C", "2i", 0.0582, 0.0733, 0.0085], ["C", "2i", 0.0787, 0.4626, 0.8419], ["C", "2i", 0.1521, 0.603, 0.213], ["C", "2i", 0.1424, 0.6119, 0.8833], ["C", "2i", 0.2128, 0.9489, 0.8642], ["C", "2i", 0.2279, 0.0888, 0.9292], ["C", "2i", 0.2411, 0.8, 0.6566], ["C", "2i", 0.2578, 0.3688, 0.1853], ["C", "2i", 0.2848, 0.1768, 0.536], ["C", "2i", 0.3207, 0.5189, 0.2253], ["C", "2i", 0.3106, 0.0334, 0.3315], ["C", "2i", 0.3387, 0.9114, 0.7624], ["C", "2i", 0.3645, 0.7709, 0.5593], ["C", "2i", 0.4098, 0.1467, 0.4352], ["C", "2i", 0.4357, 0.006, 0.2347], ["H", "2i", 0.0651, 0.7374, 0.6486], ["H", "2i", 0.1369, 0.9686, 0.3278], ["H", "2i", 0.1989, 0.7194, 0.2469], ["H", "2i", 0.2085, 0.3963, 0.8523], ["H", "2i", 0.2853, 0.6859, 0.4778], ["H", "2i", 0.3212, 0.6642, 0.9271], ["H", "2i", 0.3407, 0.1864, 0.9121], ["H", "2i", 0.3852, 0.3009, 0.1988], ["H", "2i", 0.3574, 0.9207, 0.1532], ["H", "2i", 0.5003, 0.5695, 0.2691], ["N", "2i", 0.0376, 0.8498, 0.9034], ["N", "2i", 0.1849, 0.2036, 0.6188]], "relaxed_in": "r²SCAN+rVV10", "starting_structure": "a measured one from the Crystallography Open Database"}, "values": {"gap_slope_with_pressure_meV_per_GPa": -207, "gap_slope_with_log_volume_eV": 2.25, "least_direct_gap_slope_with_log_volume_eV": 1.37, "hydrostatic_bulk_modulus_GPa": 10.9}, "ground_state": {"method": "r²SCAN+rVV10", "program": "dft", "energy_above_hull_meV_per_atom": 232, "band_gap_eV": 1.78, "magnetic_order": "none"}, "notes_on_the_results": {"notes": ["With 2% less and more volume (steps of 0.02 in ln V), and the shape and atoms relaxed, the pressure changes by +0.24 and −0.20 GPa, which is a bulk modulus of 10.9 GPa. Each 1% of volume changes a by 0.33%, b by 0.33% and c by 0.37%, and the angles too.", "The r²SCAN+rVV10 gap changes by −47 meV when squeezed and by +43 meV when stretched, so dE/d ln V is 2.25 eV and dE/dP is −207.2 meV per GPa.", "The least direct gap changes by −29 meV when squeezed and by +26 meV when stretched, so its dE/d ln V is 1.37 eV and its dE/dP is −126.4 meV per GPa.", "The remaining notes are on the crystal's structure and ground state.", "In our tests on crystals of molecules, so narrow a gap in r²SCAN+rVV10 was typically 25 to 40% narrower than HSE06's, which may itself be too narrow."]}, "run_times": {"this_property": ["r²SCAN+rVV10 relaxation in a fixed cell, 11 runs (56 atoms, 72 k-points): from 30 s (1 step) to 2.3 min (9 steps) on 16 vCPUs (Intel Xeon), summing to 16 min.", "r²SCAN+rVV10 single point with band energies, 3 runs (56 atoms, 16 k-points): from 20 s (bands at 51 k-points) to 27 s (bands at 38 k-points) on 16 vCPUs (Intel Xeon), summing to 72 s.", "Together these used 4.6 vCPU-hours."]}}